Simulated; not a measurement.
{"formula": "RaSrSi", "space_group": "Pnma", "property": "relaxed structure and formation energy", "method": {"name": "r²SCAN", "program": "dft", "known_error": "On alloys and other crystals with few anions or none in our tests, it missed measured formation enthalpies by 0.05 eV per atom and volumes by 1.5% on average."}, "notes": ["A learned potential took the relaxation's first steps, and DFT finished it. No distortion of lower symmetry was looked for, except any that an order of spins or orbitals brings, so the crystal may be unstable against one.", "The values with spin–orbit coupling rest on a further run, with no atom moved. All the others leave it out.", "The hull is built from a list of measured and predicted phases of these elements, in the same method. Most of those were relaxed by a learned potential and then loosely by DFT, which in a few left the potential's cell as it was.", "The formation energy is relative to bcc Ra, fcc Sr (ferromagnetic in r²SCAN, unlike the real metal; the moments lower that metal by about 8 meV per Sr atom) and diamond Si.", "Nearly all the compounds of Ra from which the hull is built are copies of like elements' compounds, so a missing competing phase is likelier than usual.", "Radium has no stable isotope, so this crystal is radioactive."], "caution": "Some of these results are doubtful; see the notes after them.", "values": {"formation_energy_eV_per_atom": -0.395, "energy_above_hull_meV_per_atom": 0, "cohesive_energy_eV_per_atom": 3.04, "band_gap_eV": 0.21, "gap_is_direct": true, "least_direct_gap_eV": 0.21, "density_g_per_cm3": 4.99, "volume_Å3_per_atom": 37.93, "magnetic_order": "none", "formation_energy_with_spin_orbit_eV_per_atom": -0.399, "band_gap_with_spin_orbit_eV": 0.22, "least_direct_gap_with_spin_orbit_eV": 0.22, "dimensions_of_bonding": 3, "is_polar": false, "nearest_neighbours_Å": {"Sr–Si": 3.26, "Ra–Si": 3.48}, "neighbours": {"Ra": "5 Si (1 at 3.48, 2 at 3.81 and 2 at 3.85 Å), 6 Sr at 3.89 to 4.21 Å and 2 Ra at 4.32 Å", "Sr": "4 Si (1 at 3.26 and 3 at 3.28 Å), 6 Ra at 3.89 to 4.21 Å and 2 Sr at 3.96 Å", "Si": "4 Sr (1 at 3.26 and 3 at 3.28 Å) and 5 Ra (1 at 3.48, 2 at 3.81 and 2 at 3.85 Å)"}, "lowest_mixture_of_other_formulas": [{"formula": "RaSr3Si2", "space_group": "Pmc2_1", "share_of_atoms": 0.667, "formation_energy_eV_per_atom": -0.416, "structure_is_by_analogy": true}, {"formula": "Ra2Si", "space_group": "Pnma", "share_of_atoms": 0.333, "formation_energy_eV_per_atom": -0.281, "structure_is_by_analogy": true}], "energy_above_that_mixture_meV_per_atom": -24}, "structure": {"cell": {"a": 8.862, "b": 5.316, "c": 9.661}, "sites": [["Ra", "4c", 0.0303, 0.25, 0.1744], ["Sr", "4c", 0.1424, 0.25, 0.5773], ["Si", "4c", 0.2757, 0.25, 0.8936]], "relaxed_in": "r²SCAN", "before_relaxation": {"source": "a guess, made by putting other elements into another crystal's structure, with its cell estimated from like compounds, by learned potentials and a fit to DFT's volumes", "space_group": "Pnma", "cell": {"a": 8.772, "b": 5.206, "c": 9.806}, "sites": [["Ra", "4c", 0.0186, 0.25, 0.1795], ["Sr", "4c", 0.1478, 0.25, 0.5741], ["Si", "4c", 0.2773, 0.25, 0.8906]]}}, "notes_on_the_results": {"notes": ["With a gap as narrow as this crystal's, r²SCAN can put the wrong valley lowest, as it does in Ge.", "Another structure of this formula, one built by analogy with a form of BaMgSi, in space group P4/nmm, lies 17 meV per atom above the crystal.", "The relaxed crystal is itself among the listed phases, one built by analogy with a form of BaCaSi.", "No moments survive from a start with parallel spins.", "The band gap is direct, at Γ.", "Spin–orbit coupling changes the gap by at most a third, and on average narrows the direct gaps by under a third of the least one, so the bands are taken not to be inverted by it.", "In r²SCAN, a gap as narrow as this crystal's is often half the real one, or less."]}, "run_times": {"relaxation_and_ground_state": ["The learned potential PET-MAD, first guess at the structure, which DFT may not use (12 atoms): 17 s on 4 vCPUs (Intel Xeon).", "r²SCAN single point, 4 runs (12 atoms): from 19 s (45 k-points) to 68 s (45 k-points, spin-polarised, light settings) on 4 vCPUs (Intel Xeon), summing to 2.9 min.", "r²SCAN relaxation, 2 runs (12 atoms): 36 s (90 k-points, 2 steps) and 55 s (54 k-points, 8 steps) on 16 vCPUs (Intel Xeon).", "r²SCAN single point with band energies (12 atoms, 54 k-points, bands at 78 k-points): 39 s on 16 vCPUs (Intel Xeon).", "r²SCAN single point with band energies (12 atoms, 54 k-points, bands at 4 k-points): 28 s on 4 vCPUs (Intel Xeon).", "r²SCAN+SOC single point with band energies, 2 runs (12 atoms, 45 k-points): 2.0 min (bands at 13 k-points) and 5.7 min (with a search for the band edges over many further k-points) on 16 vCPUs (Intel Xeon).", "Together these used 2.9 vCPU-hours."]}}